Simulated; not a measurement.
{"formula": "Sr2FeInO5", "space_group": "Cmc2_1", "property": "magnetic ordering temperature, exchange couplings and magnons", "method": {"name": "r²SCAN linear response, with a classical Monte Carlo", "program": "The DFT code and UppASD 6.0.2"}, "notes": ["The spins are turned slightly, with all the electrons free to relax, and the energy is mapped on E = −Σ J e·e over pairs of unit vectors, so a positive J favours parallel spins.", "The response leaves out the U with which the crystal was relaxed.", "The Curie–Weiss temperature is much rougher than an ordering temperature, and can have the wrong sign where couplings compete.", "A coupling's neighbours are the number of such pairs that an atom of its first site has, on average.", "With the same couplings, quantum spins S would have mean-field and Curie–Weiss temperatures (S + 1)/S times as large as these classical ones.", "An element's sites are numbered as they come in the structure.", "The remaining notes are on the crystal's structure and ground state.", "In our tests on oxides, the gap in r²SCAN with a U missed measured ones by 0.5 eV on average, and was about as often too wide as too narrow.", "r²SCAN+U can choose the wrong magnetic order, or give one to a crystal that really has none."], "caution": "Some of these results are doubtful; see the notes after them.", "values": {"neel_temperature_K": null, "mean_field_temperature_K": 474, "curie_weiss_temperature_K": -478, "model_keeps_the_order": true, "magnon_bandwidth_meV": 52, "fastest_magnon_speed_km_per_s": 26, "mean_spins_with_what_they_induce_μB": {"Fe": 4.88}, "chief_couplings": [{"pair": "Fe–Fe", "distance_Å": 3.33, "neighbours": 2, "spins": "opposed", "J_meV": -60.1}, {"pair": "Fe–Fe", "distance_Å": 5.24, "neighbours": 2, "spins": "parallel", "J_meV": -0.9}, {"pair": "Fe–Fe", "distance_Å": 6.21, "neighbours": 4, "spins": "opposed", "J_meV": -0.7}, {"pair": "Fe–Fe", "distance_Å": 8.68, "neighbours": 4, "spins": "half opposed", "J_meV": -0.03}]}, "structure": {"cell": {"a": 3.328, "b": 14.189, "c": 10.471}, "sites": [["Sr", "4a", 0, 0.1179, 0], ["Sr", "4a", 0, 0.1328, 0.4223], ["Fe", "4a", 0, 0.4925, 0.2351], ["In", "4a", 0, 0.2168, 0.703], ["O", "4a", 0, 0.0544, 0.6729], ["O", "4a", 0, 0.286, 0.0661], ["O", "4a", 0, 0.2976, 0.3367], ["O", "4a", 0, 0.3752, 0.6983], ["O", "4a", 0, 0.4998, 0.9128]], "relaxed_in": "r²SCAN+U (U = 2.5 eV on Fe)", "starting_structure": "a calculated one from the Alexandria database"}, "ground_state": {"method": "r²SCAN+U", "program": "dft", "energy_above_hull_meV_per_atom": 42, "magnetic_order": "antiferromagnetic"}, "notes_on_the_results": {"notes": ["In this calculation it is an insulator. The moments on O4 (0.22 μB) and O5 (0.27 μB) count as induced, and not as spins. Induced moments are by Hirshfeld's partitioning.", "All of one atom's couplings add up to: Fe +123 meV. In such a sum each counts as positive where it favours this order. The model fades them out between 7 and 14 Å, and each sum is of the faded ones, though the chief couplings are given whole. In the model, parallel spins lie 123 meV per spin above this order, with the structure held.", "This order isn't quite stable in the model, but cooling it in UppASD finds nothing that is lower by a thousandth of its energy.", "In a classical Monte Carlo (UppASD) it orders at 45 K, against 474 K in mean field. Its couplings of over a twentieth of the strongest join the spins only into chains. The Monte Carlo's figure then rests on what little holds the order together, and on the shape of the sample that was simulated, so it isn't given as a value. Whether and where the real crystal orders would also depend on quantum fluctuations and on the anisotropy, which is left out.", "The magnons are from linear spin-wave theory without anisotropy. The long waves' speed in the slowest direction couldn't be settled.", "The response is on a k-mesh of 40 points, with a smearing of 0.05 eV.", "For Cr, Mn, Fe and Ni, r²SCAN's couplings are usually too strong (judging by Alaei et al., arXiv:2504.15764). Classical spins order too low, which partly hides that in the temperature.", "The remaining notes are on the crystal's structure and ground state.", "The crystal's relaxation moved far from the starting structure."]}, "run_times": {"this_property": ["r²SCAN single point (36 atoms, 36 k-points, spin-polarised, light settings): 19 s on 16 vCPUs (AMD EPYC).", "r²SCAN single point with exchange couplings (36 atoms, 40 k-points, spin-polarised): 7.9 min on 16 vCPUs (Intel Xeon).", "UppASD, classical Heisenberg Monte Carlo temperature scan with the model's ground state and spin waves (4 spins and 176 couplings per cell, supercells of some thousands of spins): 2.6 min on 2 vCPUs (AMD EPYC).", "Together these used 2.3 vCPU-hours."]}}